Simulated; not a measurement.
{"formula": "ScNiZn11", "space_group": "C2/m", "property": "Bader charges", "method": {"name": "r²SCAN, with Bader's analysis of the density", "program": "our DFT code", "known_error": "In our tests on over 100 crystals, our DFT code's and VASP's mean charges of an element differed by 0.01 e in the median, and by about 0.3 e at most, in perchlorates, where our DFT code's match a calculation with all the electrons."}, "notes": ["Sites are numbered by element in the order of the structure's list, and are given only where an element's atoms differ by 0.05 e or more.", "A Bader charge is not an oxidation state: in a salt it's usually smaller, and in an alloy it also counts how the atoms share the space.", "Our own script averages the atoms' charges, and gives any maximum of the density on a bond between two like atoms of a non-metal or metalloid to those atoms.", "Electrons between the atoms, as in an electride, count as an atom's unless the density has a maximum there."], "values": {"mean_charges_e": {"Sc": 1.55, "Ni": -0.46, "Zn": -0.1}, "charges_of_unlike_sites_e": {"Zn1": -0.05, "Zn2": -0.17, "Zn3": -0.14, "Zn4": -0.03}, "mean_basin_volumes_Å3": {"Sc": 12.3, "Ni": 13.4, "Zn": 14.6}}, "structure": {"cell": {"a": 4.97, "b": 12.255, "c": 6.589, "beta": 112.15}, "sites": [["Sc", "2a", 0, 0, 0], ["Ni", "2c", 0, 0, 0.5], ["Zn", "2d", 0, 0.5, 0.5], ["Zn", "4e", 0.25, 0.25, 0], ["Zn", "8j", 0.1144, 0.3947, 0.2161], ["Zn", "8j", 0.163, 0.1709, 0.3552]], "relaxed_in": "r²SCAN", "starting_structure": "a calculated one from the Alexandria database"}, "ground_state": {"method": "r²SCAN", "program": "our DFT code", "energy_above_hull_meV_per_atom": 10, "magnetic_order": "none"}, "run_times": {"this_property": ["Our DFT code, r²SCAN single point with Bader charges (13 atoms, 480 k-points): 28 s on 16 vCPUs (AMD EPYC)."]}}